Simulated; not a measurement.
{"formula": "CaB3O3(OH)5·4H2O", "space_group": "P2_1/c", "property": "the elastic constants, and the bulk, shear and Young's moduli", "method": {"name": "small strains, starting from the crystal as relaxed in r²SCAN+D4", "program": "our DFT code", "run_in": "r²SCAN+D4", "as_run": ["Our DFT code strained the relaxed crystal, in r²SCAN+D4."], "in_general": "The cell is strained slightly along each independent direction, its atoms are relaxed, and the elastic constants are read from the stresses, in the ground state's own method and magnetic order. The moduli are Hill's means for a dense polycrystal at 0 K. They say how a perfect crystal gives at first, and nothing of when it yields or breaks. Our DFT code, VASP or ABINIT gives the forces and stresses, and our own scripts fit the constants to them. Outside our DFT code they also relax the atoms, and they correct VASP's stress for its cutoff.", "caveats": ["The moduli of chains, molecules or separate atoms can depend strongly on how dispersion forces are treated. In our tests on seven such crystals, rVV10 multiplied r²SCAN's bulk modulus by 1.0 to 2.1, most in a noble gas and least in those with hydrogen bonds."]}, "notes": ["Our DFT code strained the relaxed crystal, in r²SCAN+D4.", "The moduli of chains, molecules or separate atoms can depend strongly on how dispersion forces are treated. In our tests on seven such crystals, rVV10 multiplied r²SCAN's bulk modulus by 1.0 to 2.1, most in a noble gas and least in those with hydrogen bonds."], "structure": {"cell": {"a": 8.274, "b": 11.943, "c": 10.522, "beta": 114.33}, "sites": [["Ca", "4e", 0.1538, 0.1333, 0.0319], ["H", "4e", 0.0216, 0.7062, 0.7876], ["H", "4e", 0.1927, 0.7378, 0.0194], ["H", "4e", 0.2296, -0.028, 0.4521], ["H", "4e", 0.1677, 0.1172, 0.5855], ["H", "4e", 0.2994, 0.0921, 0.3226], ["H", "4e", 0.3354, 0.5977, 0.6429], ["H", "4e", 0.3374, 0.6092, 0.8319], ["H", "4e", 0.3537, 0.1614, 0.6004], ["H", "4e", 0.3913, 0.0948, 0.8928], ["H", "4e", 0.3548, 0.7358, 0.8082], ["H", "4e", 0.3538, 0.2194, 0.335], ["H", "4e", 0.4316, 0.6201, 0.1692], ["H", "4e", 0.4887, 0.647, 0.4703], ["B", "4e", 0.0197, 0.5363, 0.7592], ["B", "4e", 0.1789, 0.6028, 0.4317], ["B", "4e", 0.2226, 0.57, 0.2119], ["O", "4e", -0.0098, 0.6526, 0.7117], ["O", "4e", 0.0246, 0.5312, 0.366], ["O", "4e", 0.0916, 0.0071, 0.6658], ["O", "4e", 0.1086, 0.7106, 0.4548], ["O", "4e", 0.208, 0.5177, 0.8547], ["O", "4e", 0.2259, 0.1752, 0.5541], ["O", "4e", 0.2752, 0.6212, 0.3392], ["O", "4e", 0.3065, 0.5948, 0.1256], ["O", "4e", 0.3005, 0.5495, 0.5609], ["O", "4e", 0.351, 0.1512, 0.2827], ["O", "4e", 0.3946, 0.1571, 0.9522], ["O", "4e", 0.4109, 0.6644, 0.8075]], "relaxed_in": "r²SCAN+D4", "starting_structure": "one from the Crystallography Open Database (Clark, Acta Crystallographica, 1959, doi:10.1107/S0365110X59000457), to which we added H by geometry"}, "values": {"bulk_modulus_in_GPa": 33, "shear_modulus_in_GPa": 14, "Young's_modulus_in_GPa": 37}, "notes_on_the_results": {"notes": ["Elastic constants in GPa (atoms relaxed under strains of about 1%, x along a and y in the plane of a and b): C₁₁ = 58.4, C₁₂ = 17.6, C₁₃ = 23.0, C₂₂ = 51.5, C₂₃ = 25.7, C₃₃ = 55.0, C₄₄ = 21.7, C₅₅ = 9.7, C₆₆ = 14.2, C₁₅ = 0.7, C₂₅ = 0.4, C₃₅ = −8.6, C₄₆ = −2.7.", "A polycrystal, by Hill's mean: bulk modulus 32.7 GPa, shear modulus 14.2 GPa, Young's modulus 37.2 GPa, Poisson's ratio 0.31.", "A scan of these strained cells with the program dftd4 found no sharp step in D4."]}, "run_times": {"this_calculation": ["Our DFT code, r²SCAN+D4 relaxation in a fixed cell for the elastic constants, 9 runs (116 atoms, 20 k-points): from 38 s (1 step) to 2.9 min (8 steps) on 16 vCPUs (Intel Xeon), summing to 17 min.", "dftd4, D4 dispersion coefficients under strain (116 atoms): 10 s on 4 vCPUs (AMD EPYC).", "Together these used 4.6 vCPU-hours."]}}